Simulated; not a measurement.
{"formula": "ZrVF6", "space_group": "Fm-3m", "property": "lattice thermal conductivity", "of": {"temperature_K": 300}, "method": {"name": "the phonons' Boltzmann equation with three-phonon, four-phonon and isotope scattering but none by spins, and wave-like tunnelling between branches, on forces from r²SCAN+U", "program": "The DFT code, phono3py 4.13 and FourPhonon 1.3, with our own scripts for the force constants", "known_error": "In our tests near 300 K, some in PBEsol, crystals that were too anharmonic for this method or had imaginary modes came out at 0.3 to 4 times the measured value."}, "notes": ["Wavevectors q are in the reciprocal axes of the conventional cell.", "The remaining notes are on the crystal's structure and ground state.", "In our tests on five chlorides and bromides, the gap in r²SCAN with a U was up to 1.5 eV too narrow. We have tested no fluoride, whose gap may be several eV too narrow.", "r²SCAN+U can choose the wrong magnetic order, or give one to a crystal that really has none."], "caution": "Some of these results are doubtful; see the notes after them.", "structure": {"cell": {"a": 8.162}, "sites": [["Zr", "4a", 0, 0, 0], ["V", "4b", 0.5, 0.5, 0.5], ["F", "24e", 0.2467, 0, 0]], "relaxed_in": "r²SCAN+U (U = 1 eV on V)", "starting_structure": "a measured one from the Crystallography Open Database"}, "values": {"conductivity_W_per_m_K": null}, "ground_state": {"method": "r²SCAN+U", "program": "dft", "energy_above_hull_meV_per_atom": 2, "magnetic_order": "antiferromagnetic"}, "notes_on_the_results": {"notes": ["The conductivity isn't settled, since at 300 K the calculated widths of its phonons are on average 8.4% of their frequencies, and we trust this perturbation theory only up to 8%. Without four-phonon scattering, whose calculated rates are unsure once they are so high, the mean width would be 4.9%. The fitted force constants give no imaginary phonon.", "The solution itself came to 2.47 W/(m K), as a mean over directions. That and the figures below may be far off, and count as no values. In our tests, crystals that were too anharmonic mostly came out at 0.4 to 0.9 times their measured conductivities, but CuI at 4 times. The force constants were fitted to the forces in 32 randomly displaced supercells, with Born charges found by perturbation theory with PBEsol+U, on the crystal as relaxed in that, with a U of 2.4 eV on V.", "The forces are those of the antiferromagnetic state that was calculated, at 0 K. Its spins then have less symmetry than the crystal, so the fit averages the force constants over their domains, and misses the harmonic forces by 1.3%. Heat that the spins carry is left out, and so is their scattering of phonons. That scattering would lower the lattice's part, above all where the spins are disordered. In our test at 300 K, MnF₂, MnO and MnTe, and NiO and Fe₂O₃ with a U, came out at 0.7 to 1.4 times their measured conductivities, but Cr₂O₃ at 3.4 times.", "The heat capacity is 2.05 MJ/(m³ K). In displacements as large as classical thermal motion's, the cubic forces are 20% of the harmonic ones. The strongest bonds set that figure, which says little of a loosely held atom. Over all the modes, most of which carry little heat, the phonons' widths are on average 8.4% of their frequencies, and would be 4.9% without four-phonon scattering. Four-phonon collisions make 29% of the scattering of those that carry the heat.", "Half of the heat is carried by phonons below 90 cm⁻¹, and nine tenths below 290, in a spectrum that reaches 638 and whose widest gap runs from 359 to 519. Half is carried by free paths of over 2.2 nm, in modes that hold 10% of the heat capacity. Half is carried by phonons that are faster than 3.4 km/s, and half by those that live longer than 0.58 ps. These medians follow whichever modes still carry the heat, so more scattering can raise them.", "By frequency, in steps of 50 cm⁻¹ from zero, the shares of the heat are 13, 46, 14, 5, 10, 4 and 8%. By branch, counted from the lowest at each wavevector, the first 6 carry 15, 21, 12, 10, 5 and 8%, and the other 18 together 29%.", "These are the 8 modes with the largest shares of the heat on this mesh of 1,331 wavevectors, each with its number of equivalent wavevectors, its frequency, speed and lifetime, and their joint share: branch 6 at q = (1/11, 1/11, 1/11), ×8, 36 cm⁻¹, 5.5 km/s, 2.3 ps, 2.2%; branch 2 at q = (5/11, 3/11, 1/11), ×48, 53 cm⁻¹, 4.4 km/s, 1.2 ps, 1.6%; branch 2 at q = (7/11, 3/11, 1/11), ×48, 63 cm⁻¹, 3.9 km/s, 1.2 ps, 1.3%; branch 2 at q = (9/11, 3/11, 1/11), ×48, 71 cm⁻¹, 3.5 km/s, 1.5 ps, 1.3%; branch 1 at q = (7/11, 5/11, 1/11), ×48, 71 cm⁻¹, 3.6 km/s, 1.5 ps, 1.3%; branch 2 at q = (4/11, 2/11, 2/11), ×24, 65 cm⁻¹, 4.4 km/s, 1.8 ps, 1.1%; branch 1 at q = (3/11, 3/11, 1/11), ×24, 44 cm⁻¹, 5.5 km/s, 1.0 ps, 1.1%; branch 2 at q = (8/11, 4/11, 2/11), ×48, 85 cm⁻¹, 4.3 km/s, 0.72 ps, 1.0%. The modes nearest Γ also stand for the longer waves that the mesh misses, so their shares, and those of the lowest frequencies, depend on the mesh. The four-phonon rates are sampled at random, so the lifetime and share of a mode that is scattered mostly that way can be far off.", "It would be 89% higher without four-phonon scattering, the same with one isotope of each element, and 13% lower by relaxation times, which treat every collision as resisting the flow. The rise without four-phonon scattering is more than those collisions' share suggests, partly since it rests on modes with little other scattering, which are sampled coarsely. Tunnelling between modes gives 20% of it, or 0.50 W/(m K), which is left out of the shares of the heat above. In grains of 100 nm, whose walls scatter every phonon, it is 2.41 W/(m K), or 98% as much. Of the heat in those grains, tunnelling aside, half is carried below 91 cm⁻¹ and nine tenths below 291, and the lowest three branches carry 48%. Tunnelling isn't calculated again for the mean values without four-phonon scattering, with one isotope of each element and in grains, but is held at 0.50 W/(m K).", "By the fitted force constants, the lowest optical mode at Γ is 15 cm⁻¹, with 100% of its kinetic energy on F; and the lowest mode of the waves that double the cell, at X, is 16 cm⁻¹, moving the atoms mostly across the wavevector, with 100% of its kinetic energy on F. Under 40 cm⁻¹ the fit can be off by tens of cm⁻¹, and can hide a weak instability.", "At 300 K its phonons are strongly damped. Heat then also shifts their frequencies, which is left out, and can change the value by a third or more.", "In its harmonic spectrum, by frozen waves, a mode at Γ or on the zone's boundary is too soft, beside the calculation's noise, to be sure of its frequency or that it's real."]}, "run_times": {"this_property": ["Drawing of randomly displaced supercells: 1 s on 4 vCPUs (AMD EPYC).", "r²SCAN+U single point, 36 runs (spin-polarised): from 14 s (48 atoms, 6 k-points) to 51 s (80 atoms, 6 k-points) on 16 vCPUs (AMD EPYC), summing to 16 min.", "PBEsol+U single point, 2 runs (16 atoms, spin-polarised): 10 s (36 k-points) and 14 s (150 k-points) on 4 vCPUs (AMD EPYC).", "PBEsol+U relaxation (16 atoms, 36 k-points, spin-polarised, 5 steps): 15 s on 4 vCPUs (AMD EPYC).", "PBEsol+U single point with band energies, 2 runs (16 atoms, 150 k-points, spin-polarised): 10 s (bands at 51 k-points) and 14 s (bands at 66 k-points) on 16 vCPUs (AMD EPYC).", "PBEsol+U DFPT permittivity and Born charges with their ground state (16 atoms, 64 k-points, 64-point k-mesh for the field's response in a reduced basis, spin-polarised): 2.0 min on 16 vCPUs (AMD EPYC).", "phono3py and FourPhonon, phonon Boltzmann transport with three-phonon scattering and randomly sampled four-phonon processes, after a fit of force constants to given forces (8 atoms, 1,331 three-phonon q-points): 76 s on 16 vCPUs (AMD EPYC).", "Together these used 5.2 vCPU-hours."]}}